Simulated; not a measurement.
{"formula": "RbInI4", "space_group": "R3c", "property": "electric field gradients and quadrupole couplings", "method": {"name": "r²SCAN+rVV10", "program": "dft", "known_error": "In our tests on 74 crystals, 83 quadrupole couplings of various elements lay typically 10% from the measured ones, and within 25% four times in five, though small ones can be far off."}, "notes": ["The gradients are for atoms at rest. Vzz is the tensor's principal value of largest size. A coupling is the size of eQVzz/h, for the isotope's tabulated quadrupole moment Q (Stone, IAEA, INDC(NDS)-0833, 2021). A site's number counts its element's sites in the structure's order.", "Spin–orbit coupling is left out, which can move the gradients at and beside In and I. In our tests it moved some heavy elements' by next to nothing, and Bi's in Bi₂Se₃ by over half.", "The remaining notes are on the crystal's structure and ground state.", "The gap of a halide in r²SCAN+rVV10 is typically 25 to 35% too narrow, by our tests.", "With spin–orbit coupling a gap in r²SCAN+rVV10 is usually too narrow, so it needn't be nearer the real one than the gap without."], "caution": "Some of these results are doubtful; see the notes after them.", "values": {"sites": {"Rb": {"Vzz_1e21_V_per_m2": -2.02, "asymmetry": 0.62, "isotope": "87Rb", "quadrupole_coupling_size_MHz": 6.53, "highest_NQR_line_MHz": 3.47}, "In": {"Vzz_1e21_V_per_m2": -2.53, "asymmetry": 0.92, "isotope": "115In", "quadrupole_coupling_size_MHz": 47.2, "highest_NQR_line_MHz": 7.29}, "I1": {"Vzz_1e21_V_per_m2": 59.6, "asymmetry": 0.1, "Vzz_axis": "towards a neighbouring In", "isotope": "127I", "quadrupole_coupling_size_MHz": 991, "highest_NQR_line_MHz": 297}, "I2": {"Vzz_1e21_V_per_m2": 51.9, "asymmetry": 0.14, "Vzz_axis": "towards a neighbouring In", "isotope": "127I", "quadrupole_coupling_size_MHz": 863, "highest_NQR_line_MHz": 258}, "I3": {"Vzz_1e21_V_per_m2": 52.9, "asymmetry": 0.09, "Vzz_axis": "towards a neighbouring In", "isotope": "127I", "quadrupole_coupling_size_MHz": 880, "highest_NQR_line_MHz": 264}, "I4": {"Vzz_1e21_V_per_m2": 53.7, "asymmetry": 0.22, "Vzz_axis": "towards a neighbouring In", "isotope": "127I", "quadrupole_coupling_size_MHz": 894, "highest_NQR_line_MHz": 266}}}, "structure": {"cell": {"a": 24.139, "c": 9.738}, "sites": [["Rb", "18b", 0.0084, 0.2145, 0], ["In", "18b", 0.0136, 0.1996, 0.5226], ["I", "18b", 0.0392, 0.115, 0.3934], ["I", "18b", 0.0448, 0.4928, 0.3423], ["I", "18b", 0.0607, 0.3876, 1.001], ["I", "18b", 0.1997, 0.4444, 0.3611]], "relaxed_in": "r²SCAN+rVV10", "starting_structure": "a measured one from the Crystallography Open Database"}, "ground_state": {"method": "r²SCAN+rVV10", "program": "dft", "energy_above_hull_meV_per_atom": 0, "magnetic_order": "none"}, "notes_on_the_results": {"notes": ["By Löwdin's projections, I1's p orbital along the axis of Vzz holds 1.49 electrons, and the two across it 1.91 each on average; I3's p orbital along the axis of Vzz holds 1.53 electrons, and the two across it 1.92 each on average; I4's p orbital along the axis of Vzz holds 1.52 electrons, and the two across it 1.91 each on average. These counts move charge from anions to cations, so they compare only between sites with like neighbours, and to about 0.03 electron. In our tests such counts followed large changes of a gradient, but not always those of about 10%.", "Where the asymmetry is near 1, Vzz's sign and axis say little.", "The remaining notes are on the crystal's structure and ground state.", "Learned potentials relaxed some other structures of this formula and put them higher, and DFT didn't calculate them, so one may still be lower.", "The ground state's band edges weren't searched for again with spin–orbit coupling, so its gap with that may be too wide."]}, "run_times": {"this_property": ["r²SCAN+rVV10 single point with electric field gradients (36 atoms, 32 k-points): 1.8 min on 16 vCPUs (Intel Xeon).", "r²SCAN+rVV10 single point (36 atoms, 32 k-points): 2.3 min on 16 vCPUs (Intel Xeon).", "Together these used 66 vCPU-minutes."]}}